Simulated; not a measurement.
{"material": "amorphous Tm₀.₇Sc₀.₃O₁.₅ on GaN", "family": "amorphous insulators on GaN and silicon carbide", "design": {"channel": "GaN", "host": "Tm", "guest": "Sc", "share": 0.3, "nitrogen": 0}, "what": "one periodic stack of partly crystallised Tm₀.₇Sc₀.₃O₁.₅ and GaN(0001), with two interfaces", "formula": "Ga120Sc12Tm28H18N120O69", "method": "Quenched from the melt with the learned potential PET-MAD, and partly relaxed in r²SCAN (our DFT code) with the channel's inner planes held. The barriers use this stack's line-up, HSE06 edges for the channel, and dielectric-dependent PBE0 edges for the vibrating glass. The channel is two mirrored halves, whose backs are capped with hydrogen and face each other across a gap.", "check_against_measurements": {"summary": "Barriers for holes were compared with 18 photoemission values from three groups, mostly of simple oxides on GaN. A change of insulator within one group's values was 0.63 eV off, against 1.03 eV for predicting no change, but among the metal oxides alone it was hardly better than predicting no change. Barriers for electrons failed the same check (1.6 eV off, no better than no change), and oxynitrides, the interface's own dipole and the other properties are unchecked.", "properties": {"barrier for holes": {"bar": "missed, with an error in a change of 0.63 eV, where 0.5 was allowed and predicting no change gives 1.03", "least_change_taken_as_resolved": "0.65 eV"}}, "failed": {"barrier for electrons": "an error in a change of 1.63 eV, against a bar of 0.50 and 1.60 for predicting no change"}}, "known_limit": "Against 12 measured cases on GaN and SiC, ten of this method's conduction edges were within about 0.8 eV, as often high as low. MgO's was about 3 eV too low, and that of an oxide of Al and Ti 1.5 eV too high. So a change in the barrier for electrons between insulators was no better than predicting none. Where our DFT code holds a lanthanide's 4f shell in the core, it uses pslibrary's PAW files with an added f projector. That projector was set by agreement with VASP, so a repeat in VASP isn't wholly independent.", "caveats": ["The learned potential treated Tm as Lu. DFT has Tm with its 4f shell in the core, so the edges leave out any 4f levels.", "By our own rule, a cell is partly crystallised if its cations' strongest Bragg peak is over half a perfect crystal's. Glassy ones have 0.15 to 0.4 of it, and some lie between.", "The hybrid's gaps of these glasses can miss those of real films by about 2 eV either way. Silica's is 9.9 eV against a measured 8.9 (Afanas'ev and Stesmans, 2000), and MgO's barriers on GaN are 2.3 eV for holes and 0.1 for electrons, against a measured 1.2 and 2.8 (Supardan and colleagues, 2019)."], "quench_ps": 13.8, "partly_crystallised": true, "strongest_bragg_peak_of_the_cations": 0.642, "barriers_ev": {"electrons": 1.076, "holes": 1.627}, "r2scan_gap_at_one_k_point_ev": 2.256, "largest_force_left_ev_angstrom": 0.134, "structure_from_learned_potential": {"lattice_angstrom": [[9.567, 5.524, 0.0], [-9.567, 5.524, 0.0], [0.0, 0.0, 44.736]], "sites_fractional": [["Ga", 0.9942, 0.4989, 0.618], ["Ga", 0.1651, 0.8351, 0.628], ["Ga", 0.9918, 0.9937, 0.6287], ["Ga", 0.1624, 0.3337, 0.6274], ["Ga", 0.3259, 0.6612, 0.6293], ["Ga", 0.3265, 0.1656, 0.6296], ["Ga", 0.4962, 0.4996, 0.6272], ["Ga", 0.66, 0.8294, 0.6277], ["Ga", 0.4993, 0.002, 0.6278], ["Ga", 0.6666, 0.3321, 0.6256], ["Ga", 0.8283, 0.6658, 0.6278], ["Ga", 0.8291, 0.1594, 0.6277], ["N", 0.1636, 0.6668, 0.613], ["N", 0.3309, 0.0014, 0.6135], ["N", 0.1595, 0.1639, 0.6139], ["N", 0.3287, 0.4978, 0.6128], ["N", 0.492, 0.8301, 0.614], ["N", 0.4955, 0.3302, 0.6139], ["N", 0.6634, 0.6656, 0.6125], ["N", 0.8281, 0.9944, 0.6126], ["N", 0.667, 0.1654, 0.6122], ["N", 0.8298, 0.5021, 0.6109], ["N", 0.997, 0.8313, 0.6134], ["N", 0.9936, 0.3302, 0.6125], ["Ga", 0.1691, 0.6693, 0.5685], ["Ga", 0.3336, 0.001, 0.5698], ["Ga", 0.1659, 0.1656, 0.57], ["Ga", 0.333, 0.5, 0.5694], ["Ga", 0.4992, 0.8331, 0.57], ["Ga", 0.4984, 0.3325, 0.5697], ["Ga", 0.6663, 0.6669, 0.5693], ["Ga", 0.8328, 0.9987, 0.5694], ["Ga", 0.6668, 0.166, 0.5691], ["Ga", 0.831, 0.5007, 0.5675], ["Ga", 0.9996, 0.8334, 0.5697], ["Ga", 0.9992, 0.3306, 0.5682], ["N", 0.0, 0.5, 0.5548], ["N", 0.1667, 0.8333, 0.5548], ["N", 0.0, 0.0, 0.5548], ["N", 0.1667, 0.3333, 0.5548], ["N", 0.3333, 0.6667, 0.5548], ["N", 0.3333, 0.1667, 0.5548], ["N", 0.5, 0.5, 0.5548], ["N", 0.6667, 0.8333, 0.5548], ["N", 0.5, 0.0, 0.5548], ["N", 0.6667, 0.3333, 0.5548], ["N", 0.8333, 0.6667, 0.5548], ["N", 0.8333, 0.1667, 0.5548], ["Ga", 0.0, 0.5, 0.5111], ["Ga", 0.1667, 0.8333, 0.5111], ["Ga", 0.0, 0.0, 0.5111], ["Ga", 0.1667, 0.3333, 0.5111], ["Ga", 0.3333, 0.6667, 0.5111], ["Ga", 0.3333, 0.1667, 0.5111], ["Ga", 0.5, 0.5, 0.5111], ["Ga", 0.6667, 0.8333, 0.5111], ["Ga", 0.5, 0.0, 0.5111], ["Ga", 0.6667, 0.3333, 0.5111], ["Ga", 0.8333, 0.6667, 0.5111], ["Ga", 0.8333, 0.1667, 0.5111], ["N", 0.1667, 0.6667, 0.4968], ["N", 0.3333, 1.0, 0.4968], ["N", 0.1667, 0.1667, 0.4968], ["N", 0.3333, 0.5, 0.4968], ["N", 0.5, 0.8333, 0.4968], ["N", 0.5, 0.3333, 0.4968], ["N", 0.6667, 0.6667, 0.4968], ["N", 0.8333, 1.0, 0.4968], ["N", 0.6667, 0.1667, 0.4968], ["N", 0.8333, 0.5, 0.4968], ["N", 0.0, 0.8333, 0.4968], ["N", 1.0, 0.3333, 0.4968], ["Ga", 0.1667, 0.6667, 0.453], ["Ga", 0.3333, 1.0, 0.453], ["Ga", 0.1667, 0.1667, 0.453], ["Ga", 0.3333, 0.5, 0.453], ["Ga", 0.5, 0.8333, 0.453], ["Ga", 0.5, 0.3333, 0.453], ["Ga", 0.6667, 0.6667, 0.453], ["Ga", 0.8333, 1.0, 0.453], ["Ga", 0.6667, 0.1667, 0.453], ["Ga", 0.8333, 0.5, 0.453], ["Ga", 0.0, 0.8333, 0.453], ["Ga", 1.0, 0.3333, 0.453], ["N", 0.0, 0.5, 0.4387], ["N", 0.1667, 0.8333, 0.4387], ["N", 0.0, 0.0, 0.4387], ["N", 0.1667, 0.3333, 0.4387], ["N", 0.3333, 0.6667, 0.4387], ["N", 0.3333, 0.1667, 0.4387], ["N", 0.5, 0.5, 0.4387], ["N", 0.6667, 0.8333, 0.4387], ["N", 0.5, 0.0, 0.4387], ["N", 0.6667, 0.3333, 0.4387], ["N", 0.8333, 0.6667, 0.4387], ["N", 0.8333, 0.1667, 0.4387], ["Ga", 0.0, 0.5, 0.395], ["Ga", 0.1667, 0.8333, 0.395], ["Ga", 0.0, 0.0, 0.395], ["Ga", 0.1667, 0.3333, 0.395], ["Ga", 0.3333, 0.6667, 0.395], ["Ga", 0.3333, 0.1667, 0.395], ["Ga", 0.5, 0.5, 0.395], ["Ga", 0.6667, 0.8333, 0.395], ["Ga", 0.5, 0.0, 0.395], ["Ga", 0.6667, 0.3333, 0.395], ["Ga", 0.8333, 0.6667, 0.395], ["Ga", 0.8333, 0.1667, 0.395], ["N", 0.1667, 0.6667, 0.3807], ["N", 0.3333, 1.0, 0.3807], ["N", 0.1667, 0.1667, 0.3807], ["N", 0.3333, 0.5, 0.3807], ["N", 0.5, 0.8333, 0.3807], ["N", 0.5, 0.3333, 0.3807], ["N", 0.6667, 0.6667, 0.3807], ["N", 0.8333, 1.0, 0.3807], ["N", 0.6667, 0.1667, 0.3807], ["N", 0.8333, 0.5, 0.3807], ["N", 0.0, 0.8333, 0.3807], ["N", 1.0, 0.3333, 0.3807], ["H", 0.3333, 1.0, 0.3578], ["H", 0.1667, 0.1667, 0.3578], ["H", 0.3333, 0.5, 0.3578], ["H", 0.5, 0.8333, 0.3578], ["H", 0.6667, 0.6667, 0.3578], ["H", 0.6667, 0.1667, 0.3578], ["H", 0.8333, 0.5, 0.3578], ["H", 0.0, 0.8333, 0.3578], ["H", 1.0, 0.3333, 0.3578], ["Ga", 0.002, 0.5012, 0.9991], ["Ga", 0.1708, 0.8329, 0.998], ["Ga", 0.0061, 0.0004, 0.9986], ["Ga", 0.1705, 0.3343, 0.9998], ["Ga", 0.3352, 0.6659, 0.9992], ["Ga", 0.337, 0.1686, 0.9988], ["Ga", 0.5011, 0.5008, 0.0023], ["Ga", 0.6709, 0.834, 0.0], ["Ga", 0.5044, 0.9998, 0.0001], ["Ga", 0.6697, 0.3361, 0.0015], ["Ga", 0.8394, 0.6698, 0.9998], ["Ga", 0.8415, 0.1686, 0.0004], ["N", 0.1701, 0.6678, 0.0136], ["N", 0.3372, 0.0009, 0.0134], ["N", 0.1698, 0.1675, 0.0138], ["N", 0.334, 0.5004, 0.0149], ["N", 0.5023, 0.8328, 0.0142], ["N", 0.5011, 0.3329, 0.015], ["N", 0.6709, 0.668, 0.0145], ["N", 0.8392, 0.0007, 0.0141], ["N", 0.6717, 0.1677, 0.0138], ["N", 0.8366, 0.5025, 0.0147], ["N", 0.0057, 0.8352, 0.0138], ["N", 0.005, 0.3351, 0.0146], ["Ga", 0.1672, 0.6671, 0.0573], ["Ga", 0.3334, 0.9999, 0.0573], ["Ga", 0.167, 0.1667, 0.0575], ["Ga", 0.3328, 0.5001, 0.0582], ["Ga", 0.5001, 0.833, 0.0578], ["Ga", 0.4996, 0.3326, 0.0583], ["Ga", 0.6678, 0.6672, 0.0581], ["Ga", 0.8346, 0.0001, 0.0577], ["Ga", 0.6674, 0.1666, 0.0579], ["Ga", 0.8343, 0.5007, 0.058], ["Ga", 0.0012, 0.8339, 0.0575], ["Ga", 0.0009, 0.3339, 0.0579], ["N", 0.0, 0.5, 0.0724], ["N", 0.1667, 0.8333, 0.0724], ["N", 0.0, 0.0, 0.0724], ["N", 0.1667, 0.3333, 0.0724], ["N", 0.3333, 0.6667, 0.0724], ["N", 0.3333, 0.1667, 0.0724], ["N", 0.5, 0.5, 0.0724], ["N", 0.6667, 0.8333, 0.0724], ["N", 0.5, 0.0, 0.0724], ["N", 0.6667, 0.3333, 0.0724], ["N", 0.8333, 0.6667, 0.0724], ["N", 0.8333, 0.1667, 0.0724], ["Ga", 0.0, 0.5, 0.1161], ["Ga", 0.1667, 0.8333, 0.1161], ["Ga", 0.0, 0.0, 0.1161], ["Ga", 0.1667, 0.3333, 0.1161], ["Ga", 0.3333, 0.6667, 0.1161], ["Ga", 0.3333, 0.1667, 0.1161], ["Ga", 0.5, 0.5, 0.1161], ["Ga", 0.6667, 0.8333, 0.1161], ["Ga", 0.5, 0.0, 0.1161], ["Ga", 0.6667, 0.3333, 0.1161], ["Ga", 0.8333, 0.6667, 0.1161], ["Ga", 0.8333, 0.1667, 0.1161], ["N", 0.1667, 0.6667, 0.1304], ["N", 0.3333, 1.0, 0.1304], ["N", 0.1667, 0.1667, 0.1304], ["N", 0.3333, 0.5, 0.1304], ["N", 0.5, 0.8333, 0.1304], ["N", 0.5, 0.3333, 0.1304], ["N", 0.6667, 0.6667, 0.1304], ["N", 0.8333, 1.0, 0.1304], ["N", 0.6667, 0.1667, 0.1304], ["N", 0.8333, 0.5, 0.1304], ["N", 0.0, 0.8333, 0.1304], ["N", 1.0, 0.3333, 0.1304], ["Ga", 0.1667, 0.6667, 0.1742], ["Ga", 0.3333, 1.0, 0.1742], ["Ga", 0.1667, 0.1667, 0.1742], ["Ga", 0.3333, 0.5, 0.1742], ["Ga", 0.5, 0.8333, 0.1742], ["Ga", 0.5, 0.3333, 0.1742], ["Ga", 0.6667, 0.6667, 0.1742], ["Ga", 0.8333, 1.0, 0.1742], ["Ga", 0.6667, 0.1667, 0.1742], ["Ga", 0.8333, 0.5, 0.1742], ["Ga", 0.0, 0.8333, 0.1742], ["Ga", 1.0, 0.3333, 0.1742], ["N", 0.0, 0.5, 0.1885], ["N", 0.1667, 0.8333, 0.1885], ["N", 0.0, 0.0, 0.1885], ["N", 0.1667, 0.3333, 0.1885], ["N", 0.3333, 0.6667, 0.1885], ["N", 0.3333, 0.1667, 0.1885], ["N", 0.5, 0.5, 0.1885], ["N", 0.6667, 0.8333, 0.1885], ["N", 0.5, 0.0, 0.1885], ["N", 0.6667, 0.3333, 0.1885], ["N", 0.8333, 0.6667, 0.1885], ["N", 0.8333, 0.1667, 0.1885], ["Ga", 0.0, 0.5, 0.2322], ["Ga", 0.1667, 0.8333, 0.2322], ["Ga", 0.0, 0.0, 0.2322], ["Ga", 0.1667, 0.3333, 0.2322], ["Ga", 0.3333, 0.6667, 0.2322], ["Ga", 0.3333, 0.1667, 0.2322], ["Ga", 0.5, 0.5, 0.2322], ["Ga", 0.6667, 0.8333, 0.2322], ["Ga", 0.5, 0.0, 0.2322], ["Ga", 0.6667, 0.3333, 0.2322], ["Ga", 0.8333, 0.6667, 0.2322], ["Ga", 0.8333, 0.1667, 0.2322], ["N", 0.1667, 0.6667, 0.2465], ["N", 0.3333, 1.0, 0.2465], ["N", 0.1667, 0.1667, 0.2465], ["N", 0.3333, 0.5, 0.2465], ["N", 0.5, 0.8333, 0.2465], ["N", 0.5, 0.3333, 0.2465], ["N", 0.6667, 0.6667, 0.2465], ["N", 0.8333, 1.0, 0.2465], ["N", 0.6667, 0.1667, 0.2465], ["N", 0.8333, 0.5, 0.2465], ["N", 0.0, 0.8333, 0.2465], ["N", 1.0, 0.3333, 0.2465], ["H", 0.3333, 1.0, 0.2693], ["H", 0.1667, 0.1667, 0.2693], ["H", 0.3333, 0.5, 0.2693], ["H", 0.5, 0.8333, 0.2693], ["H", 0.6667, 0.6667, 0.2693], ["H", 0.6667, 0.1667, 0.2693], ["H", 0.8333, 0.5, 0.2693], ["H", 0.0, 0.8333, 0.2693], ["H", 1.0, 0.3333, 0.2693], ["Tm", 0.1287, 0.1687, 0.6929], ["O", 0.959, 0.04, 0.7271], ["O", 0.1815, 0.3395, 0.9574], ["O", 0.3391, 0.3332, 0.903], ["O", 0.9974, 0.4867, 0.9591], ["O", 0.1768, 0.8371, 0.9568], ["O", 0.4421, 0.0742, 0.8477], ["Tm", 0.6302, 0.4934, 0.8176], ["Tm", 0.3295, 0.4455, 0.7525], ["Tm", 0.0083, 0.8071, 0.9269], ["Sc", 0.7933, 0.9687, 0.6954], ["O", 0.415, 0.3865, 0.8392], ["Tm", 0.6468, 0.4764, 0.6929], ["O", 0.6419, 0.7779, 0.8364], ["O", 0.1317, 0.3291, 0.6678], ["O", 0.1724, 0.7515, 0.8357], ["O", 0.6579, 0.3408, 0.8426], ["Tm", 0.3406, 0.9449, 0.8121], ["O", 0.9714, 0.9808, 0.6705], ["Tm", 0.8407, 0.4895, 0.8736], ["Tm", 0.4764, 0.2755, 0.8735], ["O", 0.5043, 0.5129, 0.668], ["O", 0.1354, 0.318, 0.7285], ["O", 0.2986, 0.6298, 0.6697], ["Sc", 0.0834, 0.4983, 0.8108], ["O", 0.6793, 0.8487, 0.9593], ["O", 0.8225, 0.1338, 0.6685], ["Sc", 0.6846, 0.672, 0.753], ["O", 0.6453, 0.8223, 0.669], ["O", 0.857, 0.1761, 0.9586], ["O", 0.683, 0.0137, 0.9069], ["O", 0.4977, 0.4994, 0.961], ["O", 0.2306, 0.4507, 0.7939], ["O", 0.7108, 0.3607, 0.6651], ["O", 0.6539, 0.4925, 0.8917], ["O", 0.0469, 0.633, 0.7819], ["O", 0.6642, 0.3405, 0.9601], ["Tm", 0.3425, 0.005, 0.9328], ["Tm", 0.7169, 0.2284, 0.8099], ["Sc", 0.8012, 0.9618, 0.8124], ["O", 0.5202, 0.5163, 0.7269], ["O", 0.0141, 0.6627, 0.8947], ["Tm", 0.665, 0.5084, 0.9394], ["O", 0.8551, 0.3302, 0.9032], ["Sc", 0.1798, 0.1669, 0.9297], ["O", 0.8079, 0.6116, 0.7299], ["O", 0.7253, 0.0711, 0.7253], ["O", 0.1804, 0.0084, 0.9079], ["O", 0.3287, 0.1625, 0.9576], ["Tm", 0.4405, 0.666, 0.8133], ["Tm", 0.4791, 0.6628, 0.6953], ["O", 0.5205, 0.1052, 0.7837], ["Tm", 0.1222, 0.4753, 0.7001], ["Tm", 0.9263, 0.233, 0.8708], ["O", 0.5321, 0.1588, 0.9036], ["Sc", 0.8926, 0.4935, 0.751], ["O", 0.3987, 0.8022, 0.7865], ["O", 0.3872, 0.863, 0.8973], ["O", 0.5053, 0.6497, 0.9029], ["O", 0.8338, 0.8255, 0.9015], ["Tm", 0.9966, 0.7602, 0.6983], ["O", 0.842, 0.672, 0.9583], ["O", 0.5144, 0.0018, 0.9581], ["Sc", 0.2811, 0.4289, 0.871], ["O", 0.9135, 0.3495, 0.7838], ["Tm", 0.0544, 0.985, 0.7632], ["O", 0.1901, 0.4901, 0.9036], ["Tm", 0.3423, 0.0092, 0.6944], ["O", 0.5124, 0.0388, 0.6679], ["O", 0.5344, 0.5762, 0.7855], ["O", 0.3077, 0.245, 0.7688], ["Tm", 0.6937, 0.193, 0.9362], ["O", 0.0011, 0.1127, 0.793], ["Sc", 0.3533, 0.5009, 0.9347], ["O", 0.8128, 0.6379, 0.8415], ["O", 0.952, 0.4192, 0.8444], ["O", 0.1726, 0.84, 0.669], ["O", 0.0097, 0.1792, 0.909], ["O", 0.4124, 0.9133, 0.7277], ["Tm", 0.206, 0.6815, 0.8794], ["O", 0.7479, 0.0954, 0.8434], ["Tm", 0.5124, 0.8223, 0.932], ["Tm", 0.2076, 0.2539, 0.8107], ["O", 0.8616, 0.817, 0.7842], ["O", 0.0152, 0.0002, 0.9567], ["O", 0.7295, 0.0367, 0.784], ["O", 0.3539, 0.6591, 0.9579], ["O", 0.8916, 0.3521, 0.7219], ["Tm", 0.2341, 0.7465, 0.7473], ["O", 0.2967, 0.1569, 0.6711], ["O", 0.0595, 0.6229, 0.7188], ["O", 0.6345, 0.802, 0.7325], ["O", 0.2861, 0.5886, 0.8465], ["O", 0.5419, 0.2448, 0.715], ["Tm", 0.5015, 0.2556, 0.7591], ["O", 0.1183, 0.279, 0.8498], ["O", 0.3004, 0.6036, 0.7301], ["O", 0.8244, 0.6512, 0.6685], ["Sc", 0.025, 0.3637, 0.9346], ["Tm", 0.9178, 0.1974, 0.7516], ["Tm", 0.9998, 0.7526, 0.8148], ["O", 0.6915, 0.4144, 0.7797], ["Sc", 0.6789, 0.6973, 0.8774], ["O", 0.1624, 0.9605, 0.8013], ["Tm", 0.6963, 0.1999, 0.693], ["Sc", 0.5549, 0.0259, 0.8757], ["O", 0.1537, 0.9168, 0.7299], ["Tm", 0.8465, 0.9926, 0.9312], ["Sc", 0.5712, 0.9388, 0.7529]]}, "structure_after_r2scan": {"lattice_angstrom": [[9.567, 5.524, 0.0], [-9.567, 5.524, 0.0], [0.0, 0.0, 44.736]], "sites_fractional": [["Ga", 0.994, 0.4991, 0.6182], ["Ga", 0.1657, 0.8356, 0.6282], ["Ga", 0.9925, 0.9937, 0.6286], ["Ga", 0.163, 0.3339, 0.6273], ["Ga", 0.3255, 0.6611, 0.629], ["Ga", 0.3266, 0.1656, 0.6297], ["Ga", 0.4965, 0.5003, 0.6273], ["Ga", 0.6596, 0.8294, 0.6277], ["Ga", 0.4998, 0.0023, 0.6275], ["Ga", 0.6679, 0.3317, 0.6257], ["Ga", 0.8289, 0.6661, 0.6273], ["Ga", 0.8299, 0.1595, 0.6277], ["N", 0.1636, 0.6672, 0.6129], ["N", 0.3313, 0.002, 0.6135], ["N", 0.1599, 0.1641, 0.6139], ["N", 0.3293, 0.4979, 0.6127], ["N", 0.4922, 0.8301, 0.6139], ["N", 0.4965, 0.3308, 0.6143], ["N", 0.6632, 0.6658, 0.6125], ["N", 0.8284, 0.9942, 0.6127], ["N", 0.668, 0.1655, 0.6121], ["N", 0.8297, 0.502, 0.6107], ["N", 0.9978, 0.8318, 0.6133], ["N", 0.9943, 0.3306, 0.6126], ["Ga", 0.1691, 0.6694, 0.5686], ["Ga", 0.3335, 0.0011, 0.5699], ["Ga", 0.1659, 0.1656, 0.57], ["Ga", 0.3332, 0.5, 0.5694], ["Ga", 0.4993, 0.8332, 0.57], ["Ga", 0.4985, 0.3325, 0.57], ["Ga", 0.6662, 0.6669, 0.5693], ["Ga", 0.8328, 0.9986, 0.5694], ["Ga", 0.6669, 0.166, 0.5691], ["Ga", 0.8311, 0.5007, 0.5675], ["Ga", 0.9998, 0.8335, 0.5697], ["Ga", 0.9992, 0.3306, 0.5683], ["N", 0.0, 0.5, 0.5548], ["N", 0.1667, 0.8333, 0.5548], ["N", 0.0, 0.0, 0.5548], ["N", 0.1667, 0.3333, 0.5548], ["N", 0.3333, 0.6667, 0.5548], ["N", 0.3333, 0.1667, 0.5548], ["N", 0.5, 0.5, 0.5548], ["N", 0.6667, 0.8333, 0.5548], ["N", 0.5, 0.0, 0.5548], ["N", 0.6667, 0.3333, 0.5548], ["N", 0.8333, 0.6667, 0.5548], ["N", 0.8333, 0.1667, 0.5548], ["Ga", 0.0, 0.5, 0.5111], ["Ga", 0.1667, 0.8333, 0.5111], ["Ga", 0.0, 0.0, 0.5111], ["Ga", 0.1667, 0.3333, 0.5111], ["Ga", 0.3333, 0.6667, 0.5111], ["Ga", 0.3333, 0.1667, 0.5111], ["Ga", 0.5, 0.5, 0.5111], ["Ga", 0.6667, 0.8333, 0.5111], ["Ga", 0.5, 0.0, 0.5111], ["Ga", 0.6667, 0.3333, 0.5111], ["Ga", 0.8333, 0.6667, 0.5111], ["Ga", 0.8333, 0.1667, 0.5111], ["N", 0.1667, 0.6667, 0.4968], ["N", 0.3333, 1.0, 0.4968], ["N", 0.1667, 0.1667, 0.4968], ["N", 0.3333, 0.5, 0.4968], ["N", 0.5, 0.8333, 0.4968], ["N", 0.5, 0.3333, 0.4968], ["N", 0.6667, 0.6667, 0.4968], ["N", 0.8333, 1.0, 0.4968], ["N", 0.6667, 0.1667, 0.4968], ["N", 0.8333, 0.5, 0.4968], ["N", 0.0, 0.8333, 0.4968], ["N", 1.0, 0.3333, 0.4968], ["Ga", 0.1667, 0.6667, 0.453], ["Ga", 0.3333, 1.0, 0.453], ["Ga", 0.1667, 0.1667, 0.453], ["Ga", 0.3333, 0.5, 0.453], ["Ga", 0.5, 0.8333, 0.453], ["Ga", 0.5, 0.3333, 0.453], ["Ga", 0.6667, 0.6667, 0.453], ["Ga", 0.8333, 1.0, 0.453], ["Ga", 0.6667, 0.1667, 0.453], ["Ga", 0.8333, 0.5, 0.453], ["Ga", 0.0, 0.8333, 0.453], ["Ga", 1.0, 0.3333, 0.453], ["N", 0.0, 0.5, 0.4387], ["N", 0.1667, 0.8333, 0.4387], ["N", 0.0, 0.0, 0.4387], ["N", 0.1667, 0.3333, 0.4387], ["N", 0.3333, 0.6667, 0.4387], ["N", 0.3333, 0.1667, 0.4387], ["N", 0.5, 0.5, 0.4387], ["N", 0.6667, 0.8333, 0.4387], ["N", 0.5, 0.0, 0.4387], ["N", 0.6667, 0.3333, 0.4387], ["N", 0.8333, 0.6667, 0.4387], ["N", 0.8333, 0.1667, 0.4387], ["Ga", 0.0, 0.5, 0.395], ["Ga", 0.1667, 0.8333, 0.395], ["Ga", 0.0, 0.0, 0.395], ["Ga", 0.1667, 0.3333, 0.395], ["Ga", 0.3333, 0.6667, 0.395], ["Ga", 0.3333, 0.1667, 0.395], ["Ga", 0.5, 0.5, 0.395], ["Ga", 0.6667, 0.8333, 0.395], ["Ga", 0.5, 0.0, 0.395], ["Ga", 0.6667, 0.3333, 0.395], ["Ga", 0.8333, 0.6667, 0.395], ["Ga", 0.8333, 0.1667, 0.395], ["N", 0.1667, 0.6667, 0.3807], ["N", 0.3333, 1.0, 0.3807], ["N", 0.1667, 0.1667, 0.3807], ["N", 0.3333, 0.5, 0.3807], ["N", 0.5, 0.8333, 0.3807], ["N", 0.5, 0.3333, 0.3807], ["N", 0.6667, 0.6667, 0.3807], ["N", 0.8333, 1.0, 0.3807], ["N", 0.6667, 0.1667, 0.3807], ["N", 0.8333, 0.5, 0.3807], ["N", 0.0, 0.8333, 0.3807], ["N", 1.0, 0.3333, 0.3807], ["H", 0.3333, 1.0, 0.3578], ["H", 0.1667, 0.1667, 0.3578], ["H", 0.3333, 0.5, 0.3578], ["H", 0.5, 0.8333, 0.3578], ["H", 0.6667, 0.6667, 0.3578], ["H", 0.6667, 0.1667, 0.3578], ["H", 0.8333, 0.5, 0.3578], ["H", 0.0, 0.8333, 0.3578], ["H", 1.0, 0.3333, 0.3578], ["Ga", 0.0027, 0.5024, 0.9996], ["Ga", 0.1709, 0.8338, 0.9986], ["Ga", 0.0068, 0.0016, 0.9989], ["Ga", 0.1705, 0.3348, 0.0001], ["Ga", 0.3342, 0.6657, 0.9996], ["Ga", 0.3373, 0.1689, 0.9987], ["Ga", 0.4993, 0.5004, 0.0033], ["Ga", 0.6715, 0.8349, 0.0007], ["Ga", 0.5043, 0.0012, 0.0002], ["Ga", 0.6696, 0.3395, 0.0003], ["Ga", 0.8406, 0.6714, 0.0005], ["Ga", 0.8409, 0.17, 0.0003], ["N", 0.1702, 0.6688, 0.014], ["N", 0.3375, 0.0018, 0.0136], ["N", 0.1708, 0.1685, 0.0138], ["N", 0.3329, 0.5008, 0.0154], ["N", 0.5025, 0.8338, 0.0141], ["N", 0.5013, 0.333, 0.015], ["N", 0.6708, 0.6681, 0.0147], ["N", 0.84, 0.0026, 0.0141], ["N", 0.6718, 0.1706, 0.0133], ["N", 0.8367, 0.503, 0.0147], ["N", 0.0065, 0.8369, 0.0141], ["N", 0.005, 0.3355, 0.0146], ["Ga", 0.1672, 0.6672, 0.0575], ["Ga", 0.3335, 0.0001, 0.0574], ["Ga", 0.1672, 0.1669, 0.0575], ["Ga", 0.3324, 0.5001, 0.0585], ["Ga", 0.4999, 0.8332, 0.0578], ["Ga", 0.4997, 0.3323, 0.0582], ["Ga", 0.6678, 0.6673, 0.0582], ["Ga", 0.8348, 0.0006, 0.0577], ["Ga", 0.6674, 0.1673, 0.0576], ["Ga", 0.834, 0.5005, 0.058], ["Ga", 0.0013, 0.8342, 0.0577], ["Ga", 0.001, 0.3339, 0.0579], ["N", 0.0, 0.5, 0.0724], ["N", 0.1667, 0.8333, 0.0724], ["N", 0.0, 0.0, 0.0724], ["N", 0.1667, 0.3333, 0.0724], ["N", 0.3333, 0.6667, 0.0724], ["N", 0.3333, 0.1667, 0.0724], ["N", 0.5, 0.5, 0.0724], ["N", 0.6667, 0.8333, 0.0724], ["N", 0.5, 0.0, 0.0724], ["N", 0.6667, 0.3333, 0.0724], ["N", 0.8333, 0.6667, 0.0724], ["N", 0.8333, 0.1667, 0.0724], ["Ga", 0.0, 0.5, 0.1161], ["Ga", 0.1667, 0.8333, 0.1161], ["Ga", 0.0, 0.0, 0.1161], ["Ga", 0.1667, 0.3333, 0.1161], ["Ga", 0.3333, 0.6667, 0.1161], ["Ga", 0.3333, 0.1667, 0.1161], ["Ga", 0.5, 0.5, 0.1161], ["Ga", 0.6667, 0.8333, 0.1161], ["Ga", 0.5, 0.0, 0.1161], ["Ga", 0.6667, 0.3333, 0.1161], ["Ga", 0.8333, 0.6667, 0.1161], ["Ga", 0.8333, 0.1667, 0.1161], ["N", 0.1667, 0.6667, 0.1304], ["N", 0.3333, 1.0, 0.1304], ["N", 0.1667, 0.1667, 0.1304], ["N", 0.3333, 0.5, 0.1304], ["N", 0.5, 0.8333, 0.1304], ["N", 0.5, 0.3333, 0.1304], ["N", 0.6667, 0.6667, 0.1304], ["N", 0.8333, 1.0, 0.1304], ["N", 0.6667, 0.1667, 0.1304], ["N", 0.8333, 0.5, 0.1304], ["N", 0.0, 0.8333, 0.1304], ["N", 1.0, 0.3333, 0.1304], ["Ga", 0.1667, 0.6667, 0.1742], ["Ga", 0.3333, 1.0, 0.1742], ["Ga", 0.1667, 0.1667, 0.1742], ["Ga", 0.3333, 0.5, 0.1742], ["Ga", 0.5, 0.8333, 0.1742], ["Ga", 0.5, 0.3333, 0.1742], ["Ga", 0.6667, 0.6667, 0.1742], ["Ga", 0.8333, 1.0, 0.1742], ["Ga", 0.6667, 0.1667, 0.1742], ["Ga", 0.8333, 0.5, 0.1742], ["Ga", 0.0, 0.8333, 0.1742], ["Ga", 1.0, 0.3333, 0.1742], ["N", 0.0, 0.5, 0.1885], ["N", 0.1667, 0.8333, 0.1885], ["N", 0.0, 0.0, 0.1885], ["N", 0.1667, 0.3333, 0.1885], ["N", 0.3333, 0.6667, 0.1885], ["N", 0.3333, 0.1667, 0.1885], ["N", 0.5, 0.5, 0.1885], ["N", 0.6667, 0.8333, 0.1885], ["N", 0.5, 0.0, 0.1885], ["N", 0.6667, 0.3333, 0.1885], ["N", 0.8333, 0.6667, 0.1885], ["N", 0.8333, 0.1667, 0.1885], ["Ga", 0.0, 0.5, 0.2322], ["Ga", 0.1667, 0.8333, 0.2322], ["Ga", 0.0, 0.0, 0.2322], ["Ga", 0.1667, 0.3333, 0.2322], ["Ga", 0.3333, 0.6667, 0.2322], ["Ga", 0.3333, 0.1667, 0.2322], ["Ga", 0.5, 0.5, 0.2322], ["Ga", 0.6667, 0.8333, 0.2322], ["Ga", 0.5, 0.0, 0.2322], ["Ga", 0.6667, 0.3333, 0.2322], ["Ga", 0.8333, 0.6667, 0.2322], ["Ga", 0.8333, 0.1667, 0.2322], ["N", 0.1667, 0.6667, 0.2465], ["N", 0.3333, 1.0, 0.2465], ["N", 0.1667, 0.1667, 0.2465], ["N", 0.3333, 0.5, 0.2465], ["N", 0.5, 0.8333, 0.2465], ["N", 0.5, 0.3333, 0.2465], ["N", 0.6667, 0.6667, 0.2465], ["N", 0.8333, 1.0, 0.2465], ["N", 0.6667, 0.1667, 0.2465], ["N", 0.8333, 0.5, 0.2465], ["N", 0.0, 0.8333, 0.2465], ["N", 1.0, 0.3333, 0.2465], ["H", 0.3333, 1.0, 0.2693], ["H", 0.1667, 0.1667, 0.2693], ["H", 0.3333, 0.5, 0.2693], ["H", 0.5, 0.8333, 0.2693], ["H", 0.6667, 0.6667, 0.2693], ["H", 0.6667, 0.1667, 0.2693], ["H", 0.8333, 0.5, 0.2693], ["H", 0.0, 0.8333, 0.2693], ["H", 1.0, 0.3333, 0.2693], ["Tm", 0.1294, 0.169, 0.6933], ["O", 0.9601, 0.035, 0.7271], ["O", 0.1793, 0.3377, 0.9577], ["O", 0.3474, 0.3387, 0.9037], ["O", 0.0018, 0.4896, 0.9597], ["O", 0.1763, 0.8388, 0.9575], ["O", 0.4972, 0.0543, 0.8387], ["Tm", 0.6329, 0.4944, 0.8183], ["Tm", 0.3197, 0.4457, 0.7551], ["Tm", 0.0097, 0.8096, 0.9273], ["Sc", 0.7974, 0.9671, 0.6943], ["O", 0.4124, 0.3625, 0.8392], ["Tm", 0.6457, 0.4725, 0.6921], ["O", 0.6524, 0.7954, 0.8374], ["O", 0.1337, 0.3283, 0.6678], ["O", 0.1877, 0.7566, 0.8327], ["O", 0.6674, 0.3456, 0.8433], ["Tm", 0.3448, 0.9491, 0.8082], ["O", 0.974, 0.9802, 0.6704], ["Tm", 0.8487, 0.4964, 0.8746], ["Tm", 0.493, 0.2958, 0.8771], ["O", 0.504, 0.5142, 0.6683], ["O", 0.1268, 0.3158, 0.7294], ["O", 0.2965, 0.6284, 0.6692], ["Sc", 0.0721, 0.4951, 0.8079], ["O", 0.6817, 0.8492, 0.96], ["O", 0.8264, 0.1346, 0.6685], ["Sc", 0.6851, 0.6568, 0.7542], ["O", 0.6443, 0.822, 0.669], ["O", 0.8538, 0.1783, 0.9583], ["O", 0.681, 0.0088, 0.9078], ["O", 0.488, 0.494, 0.9624], ["O", 0.2421, 0.4926, 0.7941], ["O", 0.7155, 0.3591, 0.665], ["O", 0.658, 0.498, 0.8916], ["O", 0.0443, 0.6348, 0.7808], ["O", 0.6645, 0.3521, 0.9586], ["Tm", 0.3402, 0.0002, 0.9321], ["Tm", 0.6859, 0.2054, 0.8105], ["Sc", 0.7985, 0.9811, 0.8161], ["O", 0.5131, 0.4888, 0.7301], ["O", 0.0198, 0.6718, 0.8945], ["Tm", 0.662, 0.528, 0.9395], ["O", 0.855, 0.3338, 0.9036], ["Sc", 0.1816, 0.1675, 0.9302], ["O", 0.8038, 0.603, 0.7273], ["O", 0.7289, 0.0639, 0.7248], ["O", 0.18, 0.01, 0.9076], ["O", 0.3295, 0.1601, 0.9575], ["Tm", 0.4418, 0.6793, 0.8125], ["Tm", 0.4751, 0.6611, 0.6951], ["O", 0.5045, 0.1231, 0.781], ["Tm", 0.1172, 0.4705, 0.7001], ["Tm", 0.948, 0.2552, 0.8711], ["O", 0.526, 0.1479, 0.9014], ["Sc", 0.8877, 0.4948, 0.7509], ["O", 0.4007, 0.8127, 0.7832], ["O", 0.3828, 0.8547, 0.8979], ["O", 0.5213, 0.6503, 0.9073], ["O", 0.835, 0.8246, 0.9031], ["Tm", 0.9951, 0.7598, 0.6981], ["O", 0.8453, 0.678, 0.9592], ["O", 0.5143, 0.0045, 0.9581], ["Sc", 0.2887, 0.4263, 0.8696], ["O", 0.9025, 0.3447, 0.7857], ["Tm", 0.0493, 0.9771, 0.7627], ["O", 0.1852, 0.479, 0.9022], ["Tm", 0.349, 0.0118, 0.6948], ["O", 0.515, 0.0397, 0.6674], ["O", 0.5344, 0.5793, 0.7875], ["O", 0.2933, 0.2421, 0.7693], ["Tm", 0.691, 0.1979, 0.9357], ["O", 0.9929, 0.1046, 0.7927], ["Sc", 0.3496, 0.499, 0.9349], ["O", 0.8167, 0.6434, 0.842], ["O", 0.9993, 0.4633, 0.8496], ["O", 0.1727, 0.8433, 0.6691], ["O", 0.0127, 0.1806, 0.9088], ["O", 0.4178, 0.9004, 0.7244], ["Tm", 0.2023, 0.6707, 0.8768], ["O", 0.7776, 0.1127, 0.8433], ["Tm", 0.5113, 0.8196, 0.9335], ["Tm", 0.2038, 0.2048, 0.8136], ["O", 0.8743, 0.7926, 0.7804], ["O", 0.0177, 0.0038, 0.9569], ["O", 0.713, 0.0334, 0.7848], ["O", 0.3492, 0.6561, 0.9584], ["O", 0.8848, 0.3474, 0.7234], ["Tm", 0.2349, 0.745, 0.7456], ["O", 0.2961, 0.1562, 0.6711], ["O", 0.0561, 0.6193, 0.7177], ["O", 0.6326, 0.7868, 0.7327], ["O", 0.3359, 0.6092, 0.8521], ["O", 0.5355, 0.235, 0.7136], ["Tm", 0.4993, 0.2816, 0.7561], ["O", 0.1266, 0.2813, 0.8473], ["O", 0.2984, 0.5982, 0.7287], ["O", 0.8248, 0.6508, 0.6679], ["Sc", 0.0245, 0.3643, 0.9353], ["Tm", 0.913, 0.1934, 0.7529], ["Tm", 0.0021, 0.7555, 0.8154], ["O", 0.6935, 0.4336, 0.7781], ["Sc", 0.6829, 0.7061, 0.8777], ["O", 0.161, 0.9825, 0.8067], ["Tm", 0.6982, 0.1974, 0.6937], ["Sc", 0.5524, 0.0081, 0.8767], ["O", 0.1608, 0.9102, 0.7316], ["Tm", 0.8479, 0.9965, 0.9315], ["Sc", 0.5726, 0.9236, 0.7506]]}, "definitions": "The barrier for holes is the channel's valence edge less the insulator's, and that for electrons is the insulator's conduction edge less the channel's. By our own rule, the glass's valence edge passes over one filled level for every 20 anions, which in oxides usually puts it 0.2 to 0.7 eV under the highest, and with nitrogen can put it further. Its conduction edge passes over up to as many empty levels that are spread over fewer than ten atoms.", "run_times": ["r²SCAN and HSE06 on the channel's crystal in our DFT code (4 atoms): 11 s on 16 vCPUs (Intel Xeon).", "melt, quench and vibrations of the glass with PET-MAD, 6 runs (100 atoms): 1,256 to 1,985 s each on 4 vCPUs (AMD EPYC, Intel Xeon).", "r²SCAN relaxation of the glass in our DFT code, 6 runs (100 atoms): 142 to 377 s each on 16 vCPUs (Intel Xeon).", "levels of the glass in our DFT code, once with HSE06 and twice with dielectric-dependent PBE0, 6 runs (100 atoms): 324 to 745 s each on 16 vCPUs (Intel Xeon).", "melt and quench of the insulator on the channel with PET-MAD, 10 runs (277 atoms): 905 to 1,553 s each on 16 vCPUs (AMD EPYC, Intel Xeon).", "r²SCAN relaxation of the stack in our DFT code, 10 runs (367 atoms): 356 to 975 s each on 16 vCPUs (Intel Xeon)."]}